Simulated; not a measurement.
{"material": "amorphous Si₁₁Te₅₇S₃₂", "nominal_atomic_percent": {"S": 32.0, "Si": 11.0, "Te": 57.0}, "how_its_cells_were_made": "A learned potential (a NEP) cooled 6 melts of about 100 atoms (starting temperature 1200 K) at 0.7 K/ps, under 0.3 GPa, and another, PET-MAD, annealed them. VASP, in r²SCAN+rVV10 without spin, then relaxed each glass's atoms and volume at 0 K. The melts were cooled under a load, which was chosen to bring six trial glasses near their measured densities. So fast a quench leaves more disorder than a real glass has, and the composition may really crystallise or unmix.", "caution": "Some of these results are doubtful; see the notes after them.", "cell": "Number 1 of 6. One cell's values scatter about the glass's.", "atoms_in_the_cell": {"S": 32, "Si": 11, "Te": 57}, "structure": {"method": "A learned potential's quench, last relaxed in r²SCAN+rVV10 by our DFT code.", "cubic_cell_side_angstrom": 14.835, "positions_angstrom": {"S": [[9.01, 11.75, 1.19], [4.04, 4.12, 10.47], [6.66, 9.47, 14.63], [1.12, 3.05, 12.26], [9.87, 8.22, 0.86], [0.74, 6.35, 13.49], [6.53, 6.15, 1.25], [4.63, 3.81, 3.28], [6.9, 3.17, 13.92], [10.35, 10.14, 3.76], [11.23, 13.59, 14.01], [8.08, 13.74, 13.36], [10.61, 14.77, 6.74], [3.16, 6.16, 7.78], [9.65, 10.55, 12.85], [2.19, 13.63, 7.65], [13.19, 6.84, 1.29], [12.78, 4.26, 13.62], [13.53, 1.11, 14.49], [12.32, 7.65, 13.12], [9.52, 4.81, 0.01], [3.74, 12.52, 1.79], [12.34, 10.29, 0.82], [4.23, 1.27, 12.24], [12.14, 3.46, 1.97], [6.84, 6.49, 12.89], [10.04, 1.9, 12.73], [9.23, 1.26, 0.94], [3.78, 7.62, 14.54], [0.66, 3.74, 1.0], [3.54, 4.32, 14.0], [7.0, 9.22, 3.09]], "Si": [[1.42, 4.34, 13.93], [9.69, 0.2, 13.96], [10.35, 10.15, 1.65], [7.44, 5.16, 14.44], [11.93, 8.25, 0.3], [3.28, 3.15, 12.19], [8.96, 2.82, 14.34], [13.54, 3.05, 0.39], [5.89, 7.5, 14.54], [9.52, 12.29, 14.02], [13.53, 6.19, 14.11]], "Te": [[11.47, 5.24, 6.87], [2.35, 6.1, 10.0], [8.17, 7.66, 4.43], [12.65, 2.07, 3.88], [12.57, 10.02, 10.23], [5.05, 1.75, 6.8], [4.98, 14.25, 5.29], [10.49, 7.25, 9.78], [12.65, 8.98, 4.19], [7.96, 8.87, 10.0], [9.47, 3.79, 5.07], [3.87, 8.54, 11.75], [10.37, 12.8, 5.26], [5.09, 8.17, 7.27], [13.23, 5.86, 9.33], [2.41, 14.43, 13.36], [1.51, 9.9, 6.51], [7.28, 10.1, 7.14], [4.71, 13.86, 0.1], [5.92, 6.24, 5.08], [7.14, 14.49, 8.8], [4.61, 1.76, 1.85], [6.53, 0.35, 3.2], [14.18, 13.65, 11.9], [10.21, 11.52, 10.65], [0.87, 9.93, 13.25], [0.6, 12.41, 14.64], [0.18, 0.06, 1.72], [3.47, 10.11, 9.46], [7.04, 2.02, 10.22], [1.14, 9.6, 1.65], [11.58, 8.55, 6.66], [6.05, 10.87, 4.7], [6.21, 6.84, 9.45], [13.22, 14.37, 9.26], [11.62, 11.28, 7.58], [1.29, 14.0, 4.25], [3.8, 10.06, 0.93], [8.42, 0.94, 6.6], [3.34, 3.31, 5.27], [2.02, 7.33, 3.06], [2.79, 11.45, 4.66], [9.69, 4.97, 11.02], [13.72, 4.21, 5.61], [2.43, 0.34, 9.44], [13.45, 13.25, 4.9], [14.7, 12.54, 7.69], [0.47, 11.32, 10.78], [12.4, 14.16, 2.45], [13.72, 2.01, 7.63], [1.47, 2.73, 8.35], [0.37, 7.6, 5.23], [3.38, 12.46, 11.18], [0.07, 8.06, 9.18], [9.3, 3.06, 8.9], [7.81, 4.84, 7.03], [5.3, 10.78, 12.84]]}}, "density": {"method": "The volume that VASP's r²SCAN+rVV10 gave after the learned potential's quench.", "known_error": "It was about 4% under the measured density in 32 chalcogenide glasses and films.", "g_per_cm3": 4.38}, "thermal_conductivity": {"method": "Calculated by the harmonic theory of Allen and Feldman, in r²SCAN+rVV10 without spin, by our plane-wave PAW DFT code. That relaxed the cell's atoms again at its volume, to 0.003 eV/Å, and found its force constants by perturbation theory, at 300 eV and Γ. They were interpolated to 4×4×4 wavevectors. The long-ranged forces of the Born charges are left out in this cell, where the filled and empty levels at that k-point, which may be a defect's, lie within 0.5 eV, and the levels there are smeared by 0.05 eV. A mode's diffusivity sums its couplings to the others by the heat flux, and we gave that sum's delta function a Gaussian's standard deviation of 0.38 meV, which is four spacings of the lower half of the modes. The modes have Bose–Einstein statistics, and the structure is frozen at every temperature. Anharmonicity, the long free paths of sound waves, any electrons' heat and a film's interfaces are left out.", "known_error": "It usually reads low, and it failed its check on changes. For about 35 chalcogenide glasses and films at room temperature, it gave a median of about 0.75 of the measured value, and 0.6 to 1.15 for eight in ten. Most bulk selenides read about 0.7, as did Ge₂Sb₂Te₅, the best-measured film, while one laboratory's films and two Te-rich glasses mostly read high. It followed the changes among bulk Ge–Ga–Se glasses, but among like tellurides it did worse than assuming none. Other temperatures are unchecked, and many such glasses soften or crystallise below 600 K.", "at_300_k_w_per_m_k": 0.144, "along_x_y_and_z_at_300_k_w_per_m_k": [0.117, 0.183, 0.133], "by_temperature_w_per_m_k": {"100 K": 0.129, "150 K": 0.137, "200 K": 0.141, "250 K": 0.143, "300 K": 0.144, "400 K": 0.146, "500 K": 0.146, "600 K": 0.147}}, "notes_on_the_results": {"caution": ["Some or all of this glass's cells have partly unmixed, into domains about as wide as a cell. So the values can depend on the cell's size, and needn't be a uniform glass's. "]}, "run_times": ["r²SCAN+rVV10 relaxation, perturbation theory and Allen–Feldman sums in our DFT code (100 atoms): 726 s on 16 vCPUs (AMD EPYC)."]}